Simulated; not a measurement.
{"formula": "Ti2AlC", "space_group": "P6_3/mmc", "property": "the optical frequencies, with the atoms that move in each", "method": {"name": "lattice dynamics at Γ, starting from the crystal as relaxed in RPBE", "program": "our DFT code", "run_in": "RPBE", "as_run": ["Our DFT code calculated the vibrations at Γ by perturbation theory in RPBE, for the relaxed crystal."], "in_general": "The harmonic frequencies at the zone centre of the primitive cell are calculated in the ground state's own method and magnetic order, for a metal or an insulator. They leave out the longitudinal shift, anharmonicity and the rest of the zone, so they can't show that a crystal is stable. Against 15 or more crystals' measurements, r²SCAN's and HSE06's highest frequency was typically 2 or 3% off, more if soft. Our DFT code gives the force constants, or VASP the forces on displaced atoms, from which our own scripts take them. The scripts impose the crystal's symmetry and the acoustic sum rule, and find the modes."}, "notes": ["Our DFT code calculated the vibrations at Γ by perturbation theory in RPBE, for the relaxed crystal."], "values": {"lowest_optical_vibration_at_Γ_in_cm⁻¹": 94, "highest_vibration_at_Γ_without_the_longitudinal_shift_in_cm⁻¹": 628}, "structure": {"cell": {"a": 3.086, "c": 13.845}, "sites": [["Ti", "4f", "1/3", "2/3", 0.583], ["Al", "2c", "1/3", "2/3", 0.25], ["C", "2a", 0, 0, 0]], "relaxed_in": "RPBE", "starting_structure": "a calculated one from the Materials Project"}, "notes_on_the_results": {"notes": ["Optical vibrations at Γ in cm⁻¹, each with the element that has the largest share of its kinetic energy: 94 (×2, 89% Ti), 144 (×2, 95% Al), 144 (90% Ti), 170 (×2, 80% Al), 246 (81% Al), 259 (×2, 95% Ti), 260 (×2, 100% Ti), 304 (80% Al), 352 (100% Ti), 383 (81% Ti), 578 (90% C), 584 (90% C), 628 (×2, 89% C), 628 (×2, 89% C).", "Each element's frequency in cm⁻¹, if one of its atoms moved in every primitive cell, all in step, with the other atoms held, as a root mean square over sites and directions: Ti 261, Al 202 and C 580. That leaves out the forces between an atom and its own copies, the nearest 3.1 Å away, so an atom that moved alone could be far faster. The root mean square of all the frequencies at Γ, with the three acoustic ones as zero, is 359 cm⁻¹."]}, "run_times": {"this_calculation": ["Our DFT code, RPBE DFPT Γ-point phonons with their ground state (8 atoms, 1,024 k-points): 54 s on 16 vCPUs (AMD EPYC)."]}}